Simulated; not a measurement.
{"material": "amorphous SiO₂/largely crystalline HfO₂ with an oxide layer of 75% Zr and 25% Sr", "family": "dipole layers between amorphous silica and largely crystalline hafnia", "design": {"dopant": "Sr", "codopant": "Zr", "share": 75}, "added_cations_1e14_per_cm2": {"Sr": 1.81, "Zr": 5.44}, "method": "Learned potentials made this structure. NEP89 quenched the two films, and PET-MAD relaxed them, and then, with every mass set to 25 u, melted the middle of the stack at 5000 K, held it at 3200 K for 4.5 ps, cooled it to 1400 K in 9 ps and then to 100 K, and relaxed it. r²SCAN at 500 eV (PAW, Γ point, dipole correction) then relaxed it for up to 12 steps, towards 0.12 eV/Å. Atoms tagged 0 stayed where the potentials put them, and those tagged 2 moved as one body. The undoped stacks' and crystalline oxides' values were calculated beforehand in the DFT code, with the same PAW files. A threshold shift is the vacuum step of a blank, which is the same stack with a layer of HfO₂, less this stack's.", "check_against_measurements": "This method missed its check: for six elements, differences between mean shifts were 0.32 V off, where 0.25 was allowed and predicting no change gives 0.44. That supports a large change's direction, and not its size. The other quantities are unchecked. Measured with Sr alone, in other stacks: the most negative of five caps of unknown dose (Kirsch et al., Applied Physics Letters, 2008), whose shifts were 0.25 to 0.6 V in size (Sivasubramani et al., VLSI Symposium 2007). No measured shift was compared for Zr.", "limits": "There is no silicon channel, gate metal or fixed charge, and the layer was put at the interface by hand. The potentials have no explicit long-range electrostatics. PET-MAD's energies favour large dipoles more than r²SCAN's do, so it probably exaggerates differences between layers. The slab's free faces can set its gap. The melt's height is fixed by an assumed volume for each oxide, which the added thickness mostly repeats.", "note": "This is one small glass. Its step scatters from glass to glass by 0.6 to 1.2 V, depending on the layer, so only the mean of many is a prediction. A state's shares are as the DFT code divides it among the atoms, and another division would give other shares.", "zero_of_the_shifts": "The blank only adds HfO₂ to HfO₂, which should shift nothing, yet its vacuum step lies 0.26 ± 0.05 V from that of the stack with no layer, for an unknown cause. So the zero of these shifts is unsure by about that much, and those from the blank were mostly more negative than the measured ones.", "threshold_shift_of_all_cells_V": {"mean": -0.429, "standard_error": 0.064, "cells": 127, "mean_from_the_stack_with_no_layer": -0.161}, "r2SCAN": {"vacuum_step_hafnia_less_silica_eV": -1.696, "slab_gap_eV": 4.089, "highest_filled_state_shares": {"Si": 0.0, "O": 0.94, "Hf": 0.02, "Zr": 0.03, "Sr": 0.01}, "lowest_empty_state_shares": {"Si": 0.0, "O": 0.4, "Hf": 0.57, "Zr": 0.03, "Sr": 0.0}, "threshold_shift_V": 0.07, "largest_force_left_eV_per_angstrom": 0.09, "dopants": {"Sr": {"effective_coordination_number": 6.42, "oxygen_bond_angstrom": 2.647, "share_of_its_oxygens_on_Si": 0.15, "share_of_its_oxygens_on_Hf": 0.69}, "Zr": {"effective_coordination_number": 5.28, "oxygen_bond_angstrom": 2.078, "share_of_its_oxygens_on_Si": 0.36, "share_of_its_oxygens_on_Hf": 0.52}}, "Si_O_Si_bridges": 44, "oxygens_on_one_Si": 8, "O_O_bonds": 0}, "structure_from_the_learned_potentials": {"cell_angstrom": [10.5, 10.5, 29.0], "elements": "Si Si O O Si O O Si O Si Si Si O O O O Si Si O O O O Si O O O O O Si O Si O O O O O Si O Si O Si O O O O O O O O O Si O Si Si Si Si O Si O O O O O Si Si O O O O O O Si O O O O O O Hf O O O O O Hf O O Hf O Hf O O Hf O O O Hf Hf O Hf Hf O O Hf O O O O Hf Hf O Hf Hf Hf O O O O Hf O O O O O O O Hf O Hf Hf O O Hf O O O O Hf Hf Hf O Hf O O O Zr Sr O O O O O O O O Zr Zr Zr Zr O O O O Sr Zr O", "tags": "1001111011100101110100101010010110101001110001111110100011100001001110101122122121122222211111211212222112122221212111122211111121222121212111221111111111111111111111", "positions_angstrom": [[6.594, 5.229, 12.318], [10.06, 7.42, 6.293], [2.42, 7.739, 7.432], [3.548, 7.954, 9.718], [4.61, 3.343, 11.214], [0.683, 3.578, 9.352], [6.968, 5.186, 10.713], [6.4, 3.985, 6.84], [8.072, 0.935, 10.338], [1.882, 1.891, 11.772], [9.591, 8.507, 12.899], [7.18, 6.887, 5.987], [9.618, 8.591, 7.345], [5.748, 10.194, 10.801], [2.889, 2.609, 8.356], [0.088, 9.924, 9.824], [10.262, 3.515, 10.664], [8.003, 4.741, 9.535], [6.654, 5.325, 5.897], [10.494, 4.86, 11.514], [2.307, 5.9, 5.636], [6.117, 7.909, 5.256], [4.319, 7.069, 12.936], [0.992, 3.598, 6.83], [1.92, 7.746, 16.356], [8.722, 7.001, 5.427], [9.137, 5.952, 9.561], [6.251, 1.048, 8.403], [8.091, 9.01, 7.71], [4.278, 4.298, 9.942], [3.432, 8.661, 8.282], [2.191, 0.798, 10.588], [1.754, 1.252, 13.253], [0.709, 1.144, 8.277], [5.652, 2.225, 10.662], [4.889, 4.062, 7.409], [10.248, 6.265, 10.737], [2.571, 5.163, 8.11], [4.986, 8.916, 5.881], [1.161, 6.756, 10.109], [1.475, 0.127, 9.272], [10.189, 0.587, 19.814], [0.806, 8.001, 5.389], [0.138, 6.085, 7.054], [6.625, 2.439, 6.258], [8.478, 8.047, 14.003], [9.079, 9.669, 11.894], [5.392, 4.094, 12.428], [0.328, 2.321, 11.554], [8.741, 3.425, 10.152], [2.446, 7.459, 10.804], [2.778, 10.134, 8.274], [9.024, 10.092, 10.341], [1.266, 2.675, 8.164], [3.678, 4.028, 8.476], [6.469, 0.862, 6.779], [3.221, 6.502, 11.877], [5.364, 10.078, 12.391], [3.113, 2.943, 11.757], [7.447, 4.266, 8.039], [7.717, 10.283, 6.722], [4.834, 8.659, 7.488], [3.55, 8.438, 5.195], [6.456, 0.962, 10.026], [1.484, 5.181, 6.884], [7.299, 7.582, 7.472], [3.773, 6.77, 14.434], [8.108, 9.212, 9.308], [7.69, 4.498, 16.169], [5.354, 0.035, 5.854], [1.939, 8.763, 11.577], [2.321, 7.546, 5.817], [4.994, 0.778, 19.87], [7.674, 2.514, 18.144], [3.594, 4.26, 23.754], [6.04, 7.755, 23.802], [2.449, 0.75, 20.166], [6.359, 6.003, 21.99], [7.476, 0.755, 22.27], [10.447, 2.639, 18.411], [3.638, 6.0, 21.794], [10.096, 7.601, 19.605], [7.68, 0.733, 20.079], [8.893, 9.502, 21.793], [7.477, 4.254, 22.276], [8.847, 7.755, 23.751], [3.593, 0.756, 23.745], [2.228, 7.752, 22.272], [6.035, 0.75, 23.795], [1.377, 4.084, 18.245], [0.811, 1.024, 16.43], [1.895, 4.284, 16.267], [9.111, 9.374, 19.622], [2.401, 4.191, 20.082], [8.841, 0.757, 23.746], [2.5, 9.98, 15.149], [0.571, 7.216, 17.815], [10.141, 6.002, 23.379], [2.714, 9.914, 18.009], [2.228, 4.254, 22.276], [4.893, 9.501, 23.373], [6.358, 2.505, 21.988], [1.113, 9.503, 21.992], [6.248, 4.114, 17.595], [7.128, 5.91, 18.388], [6.038, 4.25, 23.805], [10.25, 5.327, 18.529], [8.887, 2.508, 21.794], [4.89, 6.001, 23.381], [2.225, 0.755, 22.274], [3.638, 2.511, 21.795], [8.713, 5.999, 19.687], [7.479, 7.752, 22.275], [3.946, 2.54, 19.594], [1.109, 6.002, 21.985], [2.546, 2.359, 18.129], [6.882, 0.74, 16.288], [5.162, 2.326, 17.887], [8.924, 2.342, 19.712], [8.845, 4.26, 23.751], [3.641, 9.5, 21.789], [1.108, 2.503, 21.984], [4.769, 4.481, 16.276], [8.058, 4.163, 20.209], [2.502, 7.834, 20.13], [7.725, 9.435, 18.178], [1.184, 0.748, 18.449], [0.094, 9.337, 17.851], [10.14, 9.502, 23.381], [3.723, 6.203, 19.665], [0.79, 7.751, 23.801], [0.784, 0.755, 23.803], [4.89, 2.503, 23.38], [4.882, 4.463, 19.28], [0.788, 4.251, 23.802], [7.654, 7.778, 20.119], [3.597, 7.754, 23.744], [3.828, 9.562, 19.708], [10.139, 2.504, 23.378], [6.402, 7.828, 18.263], [2.291, 5.963, 18.167], [6.441, 0.744, 18.263], [6.364, 9.502, 21.982], [8.887, 6.005, 21.793], [0.444, 8.988, 13.721], [3.74, 8.9, 16.478], [3.01, 2.084, 15.553], [6.996, 7.63, 16.178], [4.403, 8.701, 12.682], [6.692, 10.15, 13.269], [9.804, 7.247, 11.913], [5.135, 9.382, 15.289], [5.171, 9.54, 18.001], [5.034, 7.737, 19.833], [4.188, 0.587, 12.837], [8.158, 6.273, 15.266], [7.159, 9.576, 15.123], [2.508, 9.88, 13.121], [0.412, 9.651, 15.74], [9.799, 6.9, 16.328], [7.744, 5.207, 13.445], [9.138, 10.339, 15.311], [4.474, 7.056, 17.401], [8.928, 2.168, 16.023], [3.31, 5.787, 16.159], [5.816, 6.629, 12.617]]}, "structure_after_r2SCAN": {"cell_angstrom": [10.5, 10.5, 29.0], "elements": "Si Si O O Si O O Si O Si Si Si O O O O Si Si O O O O Si O O O O O Si O Si O O O O O Si O Si O Si O O O O O O O O O Si O Si Si Si Si O Si O O O O O Si Si O O O O O O Si O O O O O O Hf O O O O O Hf O O Hf O Hf O O Hf O O O Hf Hf O Hf Hf O O Hf O O O O Hf Hf O Hf Hf Hf O O O O Hf O O O O O O O Hf O Hf Hf O O Hf O O O O Hf Hf Hf O Hf O O O Zr Sr O O O O O O O O Zr Zr Zr Zr O O O O Sr Zr O", "tags": "1001111011100101110100101010010110101001110001111110100011100001001110101122122121122222211111211212222112122221212111122211111121222121212111221111111111111111111111", "positions_angstrom": [[6.578, 5.16, 12.205], [10.06, 7.42, 6.293], [2.42, 7.739, 7.432], [3.629, 7.841, 9.648], [4.562, 3.296, 11.199], [0.673, 3.528, 9.382], [6.923, 5.194, 10.607], [6.4, 3.985, 6.84], [8.009, 0.91, 10.377], [1.839, 1.86, 11.797], [9.554, 8.363, 12.732], [7.18, 6.887, 5.987], [9.618, 8.591, 7.345], [5.655, 10.148, 10.721], [2.889, 2.609, 8.356], [0.033, 9.954, 9.814], [10.238, 3.502, 10.686], [8.002, 4.701, 9.504], [6.654, 5.325, 5.897], [10.478, 4.884, 11.472], [2.307, 5.9, 5.636], [6.117, 7.909, 5.256], [4.31, 6.973, 12.851], [0.992, 3.598, 6.83], [1.85, 7.327, 16.129], [8.722, 7.001, 5.427], [9.168, 5.847, 9.409], [6.251, 1.048, 8.403], [8.091, 9.01, 7.71], [4.235, 4.281, 9.956], [3.432, 8.661, 8.282], [2.14, 0.776, 10.603], [1.728, 1.113, 13.222], [0.709, 1.144, 8.277], [5.594, 2.182, 10.648], [4.889, 4.062, 7.409], [10.274, 6.211, 10.552], [2.571, 5.163, 8.11], [4.986, 8.916, 5.881], [1.22, 6.606, 9.957], [1.445, 0.107, 9.266], [10.113, 0.162, 19.548], [0.806, 8.001, 5.389], [0.138, 6.085, 7.054], [6.625, 2.439, 6.258], [8.494, 7.737, 13.797], [9.068, 9.681, 11.916], [5.366, 4.055, 12.38], [0.295, 2.341, 11.635], [8.715, 3.398, 10.187], [2.476, 7.333, 10.67], [2.778, 10.134, 8.274], [8.98, 10.08, 10.353], [1.266, 2.675, 8.164], [3.678, 4.028, 8.476], [6.469, 0.862, 6.779], [3.197, 6.402, 11.807], [5.323, 9.955, 12.317], [3.082, 2.895, 11.787], [7.447, 4.266, 8.039], [7.717, 10.283, 6.722], [4.834, 8.659, 7.488], [3.55, 8.438, 5.195], [6.405, 0.924, 10.019], [1.484, 5.181, 6.884], [7.299, 7.582, 7.472], [3.777, 6.654, 14.354], [8.081, 9.203, 9.307], [7.684, 4.096, 15.892], [5.354, 0.035, 5.854], [1.908, 8.685, 11.31], [2.321, 7.546, 5.817], [4.931, 0.336, 19.547], [7.628, 2.08, 17.824], [3.523, 3.786, 23.43], [5.968, 7.28, 23.478], [2.39, 0.266, 19.866], [6.288, 5.528, 21.666], [7.405, 0.281, 21.946], [10.405, 2.19, 18.133], [3.567, 5.525, 21.47], [10.018, 7.148, 19.387], [7.611, 0.281, 19.756], [8.822, 9.028, 21.469], [7.405, 3.78, 21.952], [8.776, 7.281, 23.427], [3.522, 0.281, 23.421], [2.156, 7.278, 21.948], [5.963, 0.276, 23.471], [1.333, 3.612, 17.934], [0.8, 0.562, 16.19], [1.871, 3.833, 15.964], [9.062, 8.934, 19.314], [2.353, 3.72, 19.772], [8.769, 0.283, 23.422], [2.492, 9.562, 14.891], [0.595, 6.787, 17.67], [10.07, 5.528, 23.055], [2.688, 9.477, 17.682], [2.156, 3.78, 21.952], [4.821, 9.026, 23.05], [6.287, 2.031, 21.664], [1.042, 9.029, 21.668], [6.229, 3.669, 17.276], [7.065, 5.459, 18.08], [5.967, 3.776, 23.482], [10.24, 4.888, 18.276], [8.815, 2.034, 21.47], [4.818, 5.527, 23.058], [2.153, 0.28, 21.95], [3.566, 2.036, 21.471], [8.656, 5.536, 19.371], [7.408, 7.278, 21.952], [3.906, 2.11, 19.29], [1.037, 5.528, 21.661], [2.512, 1.907, 17.846], [6.869, 0.37, 16.0], [5.104, 1.882, 17.549], [8.859, 1.888, 19.398], [8.774, 3.786, 23.428], [3.569, 9.026, 21.465], [1.036, 2.029, 21.66], [4.726, 4.062, 15.968], [7.982, 3.704, 19.889], [2.41, 7.354, 19.76], [7.686, 8.997, 17.849], [1.131, 0.297, 18.191], [0.085, 8.907, 17.688], [10.068, 9.028, 23.057], [3.708, 5.756, 19.339], [0.718, 7.276, 23.478], [0.712, 0.28, 23.479], [4.818, 2.029, 23.057], [4.852, 4.004, 18.982], [0.716, 3.776, 23.478], [7.588, 7.323, 19.793], [3.525, 7.279, 23.42], [3.777, 9.115, 19.382], [10.067, 2.029, 23.055], [6.359, 7.388, 17.995], [2.276, 5.469, 17.853], [6.39, 0.305, 17.952], [6.292, 9.027, 21.658], [8.815, 5.531, 21.469], [0.464, 8.707, 13.503], [3.723, 8.427, 16.151], [3.2, 1.654, 15.38], [6.93, 7.203, 15.918], [4.332, 8.586, 12.502], [6.691, 9.905, 13.116], [9.721, 7.312, 11.537], [5.135, 9.023, 15.04], [5.136, 9.081, 17.704], [4.978, 7.304, 19.571], [4.178, 0.462, 12.851], [8.181, 5.914, 15.084], [7.161, 9.178, 14.919], [2.437, 9.74, 12.903], [0.425, 9.181, 15.554], [9.77, 6.575, 16.192], [7.782, 5.009, 13.24], [9.149, 9.889, 15.147], [4.411, 6.588, 17.186], [8.955, 1.742, 15.683], [3.248, 5.354, 15.895], [5.826, 6.556, 12.584]]}, "run_times": ["melt and quench of 2 cells with the learned potential PET-MAD, 64 runs (166 atoms): 2,000 to 5,212 s each on 4 vCPUs (AMD EPYC, Intel Xeon).", "r²SCAN relaxation, 128 runs (166 atoms): 101 to 847 s each on 16 vCPUs (AMD EPYC, Intel Xeon).", "HSE06 single point, 4 runs (166 atoms): 490 to 643 s each on 16 vCPUs (AMD EPYC)."]}